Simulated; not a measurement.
{"formula": "PbO2", "space_group": "I4/m", "property": "effective masses", "method": {"name": "r²SCAN without spin–orbit coupling or phonons, as the bare bands' conductivity masses, averaged over each edge's carriers at 300 K", "program": "The DFT code and BoltzTraP2 26.3.1"}, "notes": ["A carrier's mass is the harmonic mean over directions.", "The distance to the next band is the least at one k-point, among the states within 0.1 eV of the edge.", "Coordinates of k are in the reciprocal axes of the conventional cell."], "caution": "Some of these results are doubtful; see the notes after them.", "values": {"electron_mass_mₑ": 0.3, "electron_masses_by_direction_mₑ": {"in the ab plane": 0.35, "along c": 0.24}, "electron_density_of_states_mass_mₑ": 0.3, "effective_density_of_conduction_states_at_300_K_per_cm3": 4.1e+18, "conduction_bottom_at": "Γ", "distance_to_the_next_conduction_band_eV": 2.56, "hole_mass_mₑ": 12, "hole_masses_by_direction_mₑ": {"in the ab plane": 14, "along c": 8.2}, "hole_density_of_states_mass_mₑ": 12, "effective_density_of_valence_states_at_300_K_per_cm3": 1.1e+21, "valence_top_at": "zone-boundary point k = (0.5, 0.5, 0.5)", "distance_to_the_next_valence_band_eV": 0.0}, "structure": {"cell": {"a": 11.205, "c": 3.379}, "sites": [["Pb", "8h", 0.1509, 0.3351, 0], ["O", "8h", 0.0413, 0.6596, 0], ["O", "8h", 0.2893, 0.6559, 0]], "relaxed_in": "r²SCAN", "starting_structure": "a calculated one from the Alexandria database"}, "ground_state": {"method": "r²SCAN", "program": "dft", "energy_above_hull_meV_per_atom": 76, "magnetic_order": "none"}, "notes_on_the_results": {"notes": ["HSE06 puts the valence top near k = (0, 0, 0.44), so the holes' masses may differ from these.", "The gap of these bands, 0.70 eV, is well under HSE06's with spin–orbit coupling, 1.38, so a light band's mass is probably too light.", "The remaining notes are on the crystal's structure and ground state.", "The crystal lies 76 meV per atom above another structure of this formula, a measured one (COD 9014175) in space group P4_2/mnm.", "At its size, the gap in r²SCAN is typically 20 to 40% too narrow, by our tests, and can be under half the real one."], "on_the_method": {"known_error": "We have no test on bands as narrow as its holes', whose masses depend strongly on the functional, and whose real carriers often hop as small polarons."}}, "run_times": {"this_property": ["r²SCAN single point with band energies (12 atoms, 96 k-points, bands at 53 k-points): 13 s on 4 vCPUs (AMD EPYC).", "r²SCAN single point with band energies, 5 runs (12 atoms, 96 k-points): from 8 s (bands at 78 k-points) to 12 s (bands at 320 k-points) on 16 vCPUs (AMD EPYC), summing to 51 s.", "BoltzTraP2, band interpolation and Boltzmann transport (12 atoms, 9 bands, 379 irreducible k-points): 18 s on 4 vCPUs (Intel Xeon).", "Together these used 16 vCPU-minutes."]}}